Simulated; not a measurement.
{"material": "amorphous Ta₀.₇Al₀.₃O₂.₂ on GaN", "family": "amorphous insulators on GaN and silicon carbide", "design": {"channel": "GaN", "host": "Ta", "guest": "Al", "share": 0.3, "nitrogen": 0}, "what": "one cell of amorphous Ta₀.₇Al₀.₃O₂.₂", "formula": "Al9Ta21O66", "method": "Quenched from the melt with the learned potential PET-MAD, which also gave the vibrations, and relaxed with its cell in r²SCAN (our DFT code). The gap with vibrations is from one snapshot, so its difference from the gap at rest is noisy. A gap is at Γ. It passes over one filled level for every 20 anions, and up to as many empty ones that are spread over fewer than ten atoms. The optical permittivity is from r²SCAN in VASP.", "check_against_measurements": {"summary": "Barriers for holes were compared with 18 photoemission values from three groups, mostly of simple oxides on GaN. A change of insulator within one group's values was 0.63 eV off, against 1.03 eV for predicting no change, but among the metal oxides alone it was hardly better than predicting no change. Barriers for electrons failed the same check (1.6 eV off, no better than no change), and oxynitrides, the interface's own dipole and the other properties are unchecked.", "properties": {"barrier for holes": {"bar": "missed, with an error in a change of 0.63 eV, where 0.5 was allowed and predicting no change gives 1.03", "least_change_taken_as_resolved": "0.65 eV"}}, "failed": {"barrier for electrons": "an error in a change of 1.63 eV, against a bar of 0.50 and 1.60 for predicting no change"}}, "known_limit": "Against 12 measured cases on GaN and SiC, ten of this method's conduction edges were within about 0.8 eV, as often high as low. MgO's was about 3 eV too low, and that of an oxide of Al and Ti 1.5 eV too high. So a change in the barrier for electrons between insulators was no better than predicting none.", "caveats": ["By our own rule, a cell is partly crystallised if its cations' strongest Bragg peak is over half a perfect crystal's. Glassy ones have 0.15 to 0.4 of it, and some lie between.", "The hybrid's gaps of these glasses can miss those of real films by about 2 eV either way. Silica's is 9.9 eV against a measured 8.9 (Afanas'ev and Stesmans, 2000), and MgO's barriers on GaN are 2.3 eV for holes and 0.1 for electrons, against a measured 1.2 and 2.8 (Supardan and colleagues, 2019)."], "quench_ps": 14.1, "partly_crystallised": false, "density_g_cm3": 5.823, "optical_permittivity_zz": 3.214, "gap_ev": {"r2scan": 4.145, "hse06": 5.241, "dielectric_dependent_pbe0": 6.595, "dielectric_dependent_pbe0_with_vibrations": 6.197}, "cations": {"Al": {"anions_around": 4.111, "median_bond_angstrom": 1.776}, "Ta": {"anions_around": 5.429, "median_bond_angstrom": 1.931}}, "largest_force_left_ev_angstrom": 0.053, "structure_from_learned_potential": {"lattice_angstrom": [[11.351, 0.0, 0.0], [0.0, 11.351, 0.0], [0.0, 0.0, 11.351]], "sites_fractional": [["Ta", 0.3308, 0.3933, 0.6782], ["Al", 0.0221, 0.0333, 0.0769], ["O", 0.4923, 0.4156, 0.5792], ["Al", 0.6211, 0.1804, 0.0445], ["O", 0.4978, 0.0312, 0.7307], ["O", 0.4856, 0.6472, 0.5711], ["O", 0.5529, 0.3729, 0.3566], ["Ta", 0.0654, 0.5038, 0.5672], ["O", 0.7558, 0.4935, 0.9678], ["O", 0.7017, 0.8877, 0.8717], ["O", 0.9853, 0.4808, 0.7102], ["O", 0.3029, 0.1005, 0.8755], ["Ta", 0.0505, 0.3131, 0.7526], ["O", 0.6355, 0.6699, 0.1214], ["O", 0.4598, 0.2751, 0.7459], ["O", 0.8349, 0.7615, 0.4571], ["O", 0.7643, 0.0067, 0.4532], ["O", 0.0833, 0.913, 0.402], ["O", 0.6572, 0.2311, 0.5486], ["O", 0.9442, 0.1045, 0.1943], ["Al", 0.0862, 0.0349, 0.6522], ["O", 0.8779, 0.8323, 0.7178], ["Ta", 0.4338, 0.3463, 0.2135], ["O", 0.005, 0.6975, 0.2835], ["Ta", 0.9322, 0.2229, 0.3079], ["O", 0.0918, 0.2059, 0.3648], ["Ta", 0.2589, 0.8837, 0.4526], ["O", 0.9367, 0.9845, 0.9535], ["O", 0.3874, 0.5479, 0.3879], ["O", 0.338, 0.2698, 0.0962], ["Al", 0.4438, 0.9933, 0.2943], ["Ta", 0.3082, 0.622, 0.2685], ["Ta", 0.815, 0.15, 0.5962], ["Ta", 0.239, 0.183, 0.4356], ["O", 0.1548, 0.1032, 0.0619], ["O", 0.3926, 0.0154, 0.1471], ["O", 0.406, 0.7304, 0.1966], ["Ta", 0.0007, 0.5313, 0.2429], ["O", 0.813, 0.5821, 0.2569], ["O", 0.2102, 0.3593, 0.7881], ["O", 0.8269, 0.7564, 0.0232], ["Ta", 0.7071, 0.0157, 0.2721], ["Ta", 0.382, 0.6888, 0.6945], ["Ta", 0.3165, 0.1162, 0.0408], ["O", 0.1129, 0.9086, 0.7325], ["O", 0.1655, 0.5366, 0.2245], ["O", 0.8289, 0.9002, 0.2552], ["Ta", 0.8104, 0.8841, 0.5658], ["O", 0.2896, 0.7993, 0.5926], ["O", 0.5007, 0.1381, 0.962], ["O", 0.6568, 0.8274, 0.6047], ["O", 0.2359, 0.5047, 0.5863], ["O", 0.8602, 0.2486, 0.7175], ["Ta", 0.7932, 0.3607, 0.8697], ["Ta", 0.8697, 0.8509, 0.8926], ["O", 0.9919, 0.5076, 0.4199], ["O", 0.397, 0.4956, 0.1694], ["O", 0.3304, 0.2786, 0.3327], ["O", 0.2354, 0.6916, 0.7903], ["O", 0.7543, 0.1934, 0.3083], ["O", 0.9593, 0.3432, 0.8937], ["Al", 0.5555, 0.7462, 0.2289], ["O", 0.9979, 0.7371, 0.88], ["Ta", 0.0913, 0.7509, 0.7448], ["Ta", 0.9897, 0.8558, 0.2815], ["O", 0.5704, 0.2895, 0.1411], ["O", 0.301, 0.0485, 0.3579], ["O", 0.6929, 0.066, 0.1197], ["O", 0.8922, 0.2291, 0.4741], ["O", 0.3026, 0.2652, 0.5674], ["O", 0.554, 0.1027, 0.3399], ["O", 0.9519, 0.5598, 0.0889], ["O", 0.0562, 0.6756, 0.6021], ["O", 0.5835, 0.8995, 0.2553], ["O", 0.6846, 0.3893, 0.7495], ["Ta", 0.5431, 0.5307, 0.4638], ["Al", 0.757, 0.6393, 0.3923], ["Al", 0.584, 0.3207, 0.6595], ["O", 0.7281, 0.0236, 0.6789], ["O", 0.605, 0.6667, 0.3542], ["O", 0.2313, 0.7415, 0.3605], ["O", 0.0767, 0.1533, 0.7466], ["O", 0.4851, 0.788, 0.774], ["O", 0.2005, 0.0419, 0.5469], ["O", 0.4136, 0.8805, 0.4031], ["Ta", 0.7832, 0.6097, 0.0853], ["Al", 0.4393, 0.1403, 0.821], ["O", 0.9382, 0.0219, 0.5936], ["Al", 0.624, 0.2363, 0.3893], ["O", 0.3965, 0.5316, 0.754], ["Ta", 0.6034, 0.91, 0.741], ["O", 0.7069, 0.529, 0.4898], ["O", 0.9472, 0.3651, 0.2337], ["O", 0.7295, 0.2413, 0.9519], ["O", 0.0593, 0.8974, 0.1435], ["O", 0.0764, 0.3324, 0.5829]]}, "structure_after_r2scan": {"lattice_angstrom": [[11.359, 0.069, -0.163], [0.069, 11.234, -0.21], [-0.163, -0.21, 11.4]], "sites_fractional": [["Ta", 0.3337, 0.4019, 0.6821], ["Al", 0.0271, 0.0222, 0.0839], ["O", 0.4928, 0.4181, 0.5812], ["Al", 0.6233, 0.1722, 0.0421], ["O", 0.497, 0.0421, 0.7174], ["O", 0.4876, 0.651, 0.5751], ["O", 0.5509, 0.3714, 0.3578], ["Ta", 0.0659, 0.5058, 0.5682], ["O", 0.7499, 0.4826, 0.9748], ["O", 0.7024, 0.8984, 0.8685], ["O", 0.9944, 0.4928, 0.7155], ["O", 0.3008, 0.1001, 0.8678], ["Ta", 0.0563, 0.3248, 0.7589], ["O", 0.6343, 0.6695, 0.1223], ["O", 0.459, 0.2811, 0.7486], ["O", 0.8312, 0.7568, 0.4596], ["O", 0.7642, 0.0052, 0.4538], ["O", 0.083, 0.9188, 0.4017], ["O", 0.6575, 0.2323, 0.5481], ["O", 0.9512, 0.0908, 0.2053], ["Al", 0.091, 0.0415, 0.6509], ["O", 0.8814, 0.8344, 0.7189], ["Ta", 0.4326, 0.3396, 0.2126], ["O", 0.003, 0.6942, 0.2928], ["Ta", 0.9307, 0.2216, 0.3096], ["O", 0.0918, 0.2173, 0.3668], ["Ta", 0.2617, 0.8882, 0.4498], ["O", 0.9329, 0.9854, 0.9623], ["O", 0.3855, 0.5526, 0.3883], ["O", 0.3331, 0.2636, 0.0924], ["Al", 0.4426, 0.9913, 0.2928], ["Ta", 0.3059, 0.6193, 0.2653], ["Ta", 0.818, 0.1522, 0.5941], ["Ta", 0.2405, 0.1871, 0.4341], ["O", 0.1582, 0.0888, 0.0604], ["O", 0.3954, 0.0123, 0.1439], ["O", 0.4016, 0.7258, 0.1944], ["Ta", 0.998, 0.5265, 0.2446], ["O", 0.8109, 0.5779, 0.2567], ["O", 0.2178, 0.3688, 0.7927], ["O", 0.8203, 0.7494, 0.013], ["Ta", 0.7052, 0.0103, 0.2713], ["Ta", 0.3829, 0.6992, 0.6951], ["Ta", 0.3173, 0.1078, 0.0341], ["O", 0.1155, 0.9143, 0.7282], ["O", 0.1622, 0.5293, 0.2274], ["O", 0.8269, 0.8916, 0.2559], ["Ta", 0.8106, 0.884, 0.5669], ["O", 0.2945, 0.8058, 0.5886], ["O", 0.5015, 0.1306, 0.9567], ["O", 0.6577, 0.8297, 0.6038], ["O", 0.2361, 0.5093, 0.5873], ["O", 0.8628, 0.2536, 0.7185], ["Ta", 0.7931, 0.3492, 0.8734], ["Ta", 0.8679, 0.8505, 0.8951], ["O", 0.9899, 0.5004, 0.42], ["O", 0.3953, 0.4894, 0.1691], ["O", 0.3305, 0.2763, 0.3302], ["O", 0.2355, 0.7013, 0.7843], ["O", 0.7526, 0.1892, 0.3088], ["O", 0.9609, 0.3514, 0.8967], ["Al", 0.5509, 0.7406, 0.2303], ["O", 0.0038, 0.7449, 0.8824], ["Ta", 0.0868, 0.7576, 0.7434], ["Ta", 0.9905, 0.854, 0.281], ["O", 0.5683, 0.2809, 0.141], ["O", 0.2988, 0.0472, 0.3545], ["O", 0.691, 0.0565, 0.1194], ["O", 0.893, 0.2291, 0.4746], ["O", 0.3063, 0.2715, 0.5656], ["O", 0.5526, 0.1023, 0.3389], ["O", 0.9502, 0.5591, 0.0916], ["O", 0.0527, 0.6801, 0.5975], ["O", 0.5809, 0.8952, 0.255], ["O", 0.6822, 0.3853, 0.7561], ["Ta", 0.542, 0.5311, 0.4671], ["Al", 0.754, 0.6335, 0.3917], ["Al", 0.5814, 0.3195, 0.6606], ["O", 0.7309, 0.03, 0.6776], ["O", 0.6011, 0.6613, 0.3541], ["O", 0.2293, 0.7463, 0.3537], ["O", 0.0817, 0.163, 0.7473], ["O", 0.4859, 0.8024, 0.7739], ["O", 0.2028, 0.049, 0.5458], ["O", 0.4157, 0.881, 0.4007], ["Ta", 0.7806, 0.6073, 0.085], ["Al", 0.4354, 0.144, 0.8173], ["O", 0.9406, 0.0238, 0.5948], ["Al", 0.6243, 0.2354, 0.39], ["O", 0.402, 0.5417, 0.7559], ["Ta", 0.605, 0.9208, 0.7363], ["O", 0.7067, 0.5274, 0.49], ["O", 0.9398, 0.359, 0.2291], ["O", 0.7334, 0.228, 0.9527], ["O", 0.0607, 0.8826, 0.1431], ["O", 0.076, 0.3344, 0.5887]]}, "run_times": ["r²SCAN and HSE06 on the channel's crystal in our DFT code (4 atoms): 11 s on 16 vCPUs (Intel Xeon).", "melt, quench and vibrations of the glass with PET-MAD, 6 runs (96 atoms): 1,826 to 2,094 s each on 4 vCPUs (AMD EPYC).", "r²SCAN relaxation of the glass in our DFT code, 6 runs (96 atoms): 164 to 780 s each on 16 vCPUs (AMD EPYC).", "levels of the glass in our DFT code, once with HSE06 and twice with dielectric-dependent PBE0, 6 runs (96 atoms): 174 to 640 s each on 16 vCPUs (AMD EPYC, Intel Xeon).", "melt and quench of the insulator on the channel with PET-MAD, 10 runs (286 atoms): 1,157 to 2,018 s each on 16 vCPUs (AMD EPYC).", "r²SCAN relaxation of the stack in our DFT code, 10 runs (376 atoms): 320 to 786 s each on 16 vCPUs (AMD EPYC, Intel Xeon)."]}